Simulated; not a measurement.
{"formula": "MgAgAu2Zn", "space_group": "P2_1/m", "property": "plasma frequency and Fermi velocity", "method": {"name": "r²SCAN", "program": "The DFT code and BoltzTraP2 26.3.1", "known_error": "In our tests on 28 metals, its plasma frequencies missed the measured ones by 13% in the median and were mostly too high, most of all in the magnets Fe and FeSn, at 1.7 and 2.6 times the measured."}, "notes": ["BoltzTraP2 interpolated the bands from 2442 irreducible k-points. The sums over the Fermi surface are at 300 K, without spin–orbit coupling. The plasma frequency is Drude's, unscreened. All electrons are taken to have one mean free path λ, which isn't calculated. Correlations that make electrons heavier are left out."], "structure": {"cell": {"a": 5.985, "b": 4.2, "c": 6.707, "beta": 96.15}, "sites": [["Mg", "2e", 0.06, 0.25, 0.3316], ["Ag", "2e", 0.255, 0.25, 0.7638], ["Au", "2e", 0.6653, 0.25, 0.5184], ["Au", "2e", 0.8222, 0.25, 0.9361], ["Zn", "2e", 0.4638, 0.25, 0.1475]], "relaxed_in": "r²SCAN", "starting_structure": "a calculated one from the Alexandria database"}, "values": {"plasma_frequency_eV": 6.47, "rms_fermi_velocity_1e5_m_per_s": 10.6, "resistivity_times_mean_free_path_1e-16_ohm_m2": 13.0, "lowest_plasma_frequency_eV": 5.72, "highest_plasma_frequency_eV": 6.85, "resistivity_times_mean_free_path_along_best_axis_1e-16_ohm_m2": 11.8, "resistivity_times_mean_free_path_along_worst_axis_1e-16_ohm_m2": 15.7}, "ground_state": {"method": "r²SCAN", "program": "dft", "energy_above_hull_meV_per_atom": 44, "magnetic_order": "none"}, "notes_on_the_results": {"notes": ["The plasma frequency is 6.85 eV along b, 6.79 at 9° from [101] and 5.72 at 2° from [10−1], with a root mean square of 6.47. On their own k-mesh, these sums have 0.24 states per eV and atom at the Fermi level.", "The resistivity times λ is 11.8 × 10⁻¹⁶ Ω m² along b, 12.1 at 5° from [101] and 15.7 at 2° from [10−1], with a harmonic mean of 13.0."]}, "run_times": {"this_property": ["r²SCAN single point with band energies, 9 runs (10 atoms, 288 k-points): from 13 s (bands at 130 k-points) to 66 s (bands at 814 k-points) on 16 vCPUs, summing to 3.7 min.", "BoltzTraP2, band interpolation and Boltzmann transport, 4 runs (10 atoms, 6 bands): from 11 s (130 irreducible k-points) to 32 s (2,442 irreducible k-points) on 4 vCPUs (AMD EPYC), summing to 73 s.", "Together these used 64 vCPU-minutes."]}}